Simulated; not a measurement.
{"formula": "NbCr2", "space_group": "Fd-3m", "property": "core-level shift in X-ray photoemission", "of": {"line": "Nb 3d", "reference": "niobium, in space group 229"}, "method": {"name": "r²SCAN without spin–orbit coupling, with a core electron lifted to the Fermi level on one atom in a supercell of 48 atoms, and the valence electrons relaxed (ΔSCF). Our own script subtracts the reference crystal's result", "program": "VASP 6.6.1", "known_error": "In our tests on 43 lines of metals it missed the measured shifts by 0.3 eV on average, and Pd's and Pt's in intermetallics were about 0.6 too high."}, "notes": ["A positive shift is a higher binding energy than the reference's. The initial-state part is from the level's depth in the ground state, and the screening part is positive where the hole is screened less well than in the reference. Satellites, vibrations and surfaces are left out.", "The level's depth is from the crystal's own cell, and the screening part from two runs of the supercell with the same settings, with the hole and without. There the hole's atom is a species of its own, and the others may have softer PAW files.", "The reference was calculated at its measured structure.", "The remaining notes are on the crystal's structure and ground state.", "r²SCAN puts the magnetic metals Cr, Fe and Co too low in energy beside many of their compounds, so one that has been made can seem unstable, most of all where that element is among its competing phases."], "values": {"binding_energy_from_the_fermi_level_eV": 203.12, "binding_energy_shift_eV": 0.82, "initial_state_part_eV": 0.73, "screening_part_eV": 0.09, "counted_from": "the Fermi level", "reference_counted_from": "the Fermi level"}, "structure": {"origin_choice": 2, "cell": {"a": 6.914}, "sites": [["Nb", "8a", 0.125, 0.125, 0.125], ["Cr", "16d", 0.5, 0.5, 0.5]], "relaxed_in": "r²SCAN", "starting_structure": "a measured one from the Crystallography Open Database"}, "ground_state": {"method": "r²SCAN", "program": "our DFT code", "energy_above_hull_meV_per_atom": 151, "magnetic_order": "none"}, "run_times": {"this_property": ["VASP, r²SCAN ground state with its core levels, 2 runs: 19 s (1 atom, 23×23×23 k-mesh) and 49 s (6 atoms, 10×10×10 k-mesh) on 16 vCPUs (AMD EPYC).", "VASP, r²SCAN ΔSCF core-level binding energy from a ground state and a core-hole run, 2 runs (4×4×4 k-mesh): 7.2 min (27 atoms) and 16 min (48 atoms) on 16 vCPUs (AMD EPYC).", "Together these used 6.6 vCPU-hours.", "Its runs, timed or not, include those on its reference."]}}